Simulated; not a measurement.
{"formula": "TlAgMn2Br8", "space_group": "P-3", "property": "band gap", "method": {"name": "HSE06, without phonons or spin–orbit coupling", "program": "dft", "known_error": "In our tests on 44 magnetic insulators of 3d metals, HSE06 missed the measured gap, mostly an edge of absorption, by 0.7 eV on average, and was usually too wide."}, "notes": ["The least direct gap is taken within one spin.", "Spin–orbit coupling, which is left out, may narrow or close this gap.", "In our tests on 202 insulators with thallium, it took 0.15 eV off the gap in the median, and up to 1.0.", "HSE06's band edges were sought on its k-mesh, at points where the ground state's bands lie at or near their edges, and where its own levels pointed to a narrower gap. So a place that symmetry doesn't fix is usually taken from those bands, and is only rough.", "HSE06 can hold up moments and open a false gap in a compound that is really a metal, as many with one d electron or a mixed valence are.", "HSE06 with spin–orbit coupling isn't set up here for magnets.", "Coordinates of k are in the reciprocal axes of the conventional cell.", "The remaining notes are on the crystal's structure and ground state.", "r²SCAN+U+rVV10 can choose the wrong magnetic order, or give one to a crystal that really has none."], "caution": "The crystal's structure or ground state is in some doubt; see the notes after the results.", "values": {"band_gap_eV": 0.2, "gap_type": "indirect", "valence_top_at": "Γ", "conduction_bottom_at": "near k = (0.13, 0.27, 0.39)", "least_direct_gap_eV": 0.41, "least_direct_gap_at": "near k = (0.17, 0.29, 0.35)", "band_gap_with_spin_orbit_eV": null, "sizes_of_the_largest_moments_within_atomic_spheres_μB": {"Mn": 4.29, "Ag": 0.38, "Br": 0.13}}, "structure": {"cell": {"a": 6.673, "c": 9.184}, "sites": [["Tl", "1a", 0, 0, 0], ["Ag", "1b", 0, 0, 0.5], ["Mn", "2d", "1/3", "2/3", 0.2591], ["Br", "2d", "1/3", "2/3", -0.006], ["Br", "6g", -0.0273, 0.3053, 0.3249]], "relaxed_in": "r²SCAN+U+rVV10 (U = 1.7 eV on Mn)", "starting_structure": "a calculated one from the Alexandria database"}, "ground_state": {"method": "r²SCAN+U+rVV10", "program": "dft", "energy_above_hull_meV_per_atom": 122, "band_gap_eV": 0.0, "band_gap_with_spin_orbit_eV": 0.0, "magnetic_order": "ferrimagnetic"}, "notes_on_the_results": {"notes": ["Both edges belong to the majority spin.", "The remaining notes are on the crystal's structure and ground state.", "The Mn ions lie on a symmetry axis and, by a rough count from the net moment, may have their d level partly filled, and no run started from a Jahn–Teller distortion that alternates from ion to ion. So r²SCAN+U+rVV10 could have missed a gap that needs such a distortion, or an order of the orbitals or charges.", "The crystal comes out as a metal with its U, which suits insulators: a U favours moments, and an order of charges or orbitals that would open a gap can be missed.", "Spin–orbit coupling takes the ground state's density of states at the Fermi level from 0.17 to 0.21 per eV per atom."]}, "run_times": {"this_property": ["HSE06 single point with band energies, 3 runs (12 atoms, 48 k-points, spin-polarised): from 50 s (bands at 20 k-points) to 1.9 min (bands at 6 k-points) on 16 vCPUs, summing to 3.6 min.", "HSE06 single point with band energies (12 atoms, 48 k-points, bands at 6 k-points, spin-polarised): 71 s on 32 vCPUs (Intel Xeon).", "PBEsol+U single point, 6 runs (12 atoms, 9 k-points, spin-polarised): 10 to 13 s each on 4 vCPUs (Intel Xeon), summing to 72 s.", "PBEsol+U search for the lowest filling of the orbitals (12 atoms, 9 k-points, spin-polarised, light settings): 9 s on 4 vCPUs (Intel Xeon).", "Together these used 1.7 vCPU-hours."]}}